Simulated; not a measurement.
{"formula": "C17H17N3O2S", "space_group": "P2_1", "property": "Bader charges", "method": {"name": "r²SCAN+rVV10, with Bader's analysis of the density", "program": "our DFT code", "known_error": "In our tests on over 100 crystals, our DFT code's and VASP's mean charges of an element differed by 0.01 e in the median, and by about 0.3 e at most, in perchlorates, where our DFT code's match a calculation with all the electrons."}, "notes": ["Sites are numbered by element in the order of the structure's list, and are given only where an element's atoms differ by 0.05 e or more.", "A Bader charge is not an oxidation state: in a salt it's usually smaller, and in an alloy it also counts how the atoms share the space.", "Our own script averages the atoms' charges, and gives any maximum of the density on a bond between two like atoms of a non-metal or metalloid to those atoms.", "The remaining notes are on the crystal's structure and ground state.", "In a crystal of molecules, the gap in r²SCAN+rVV10 was typically 35 to 45% narrower than by G₀W₀ in our tests."], "values": {"mean_charges_e": {"C": -0.03, "H": 0.07, "O": -1.38, "N": -0.16, "S": 2.65}, "charges_of_unlike_sites_e": {"C1": -0.02, "C2": -0.05, "C3": -0.06, "C4": -0.02, "C5": -0.02, "C6": -0.02, "C7": -0.04, "C8": -0.05, "C9": -0.03, "C10": -0.05, "C11": -0.23, "C12": -0.05, "C13": 0.02, "C14": 0.02, "C15": -0.26, "C16": -0.01, "C17": 0.36, "H1": 0.05, "H2": 0.07, "H3": 0.04, "H4": 0.1, "H5": 0.06, "H6": 0.05, "H7": 0.08, "H8": 0.1, "H9": 0.05, "H10": 0.02, "H11": 0.0, "H12": 0.06, "H13": 0.02, "H14": 0.06, "H15": 0.14, "H16": 0.09, "H17": 0.13, "N1": 0.05, "N2": -0.36, "N3": -0.17}, "mean_basin_volumes_Å3": {"C": 11.1, "H": 6.7, "O": 18.4, "N": 14.5, "S": 7.0}}, "structure": {"cell": {"a": 9.785, "b": 7.783, "c": 11.541, "beta": 112.37}, "sites": [["C", "2a", 0.0176, 0, 0.4753], ["C", "2a", 0.0143, 0.3623, 0.2332], ["C", "2a", 0.0237, 0.9757, 0.9706], ["C", "2a", 0.0665, 0.85, 0.3117], ["C", "2a", 0.071, 0.4432, 0.1531], ["C", "2a", 0.0838, 0.3228, 0.7528], ["C", "2a", 0.117, 0.9383, 0.4252], ["C", "2a", 0.1337, 0.815, 0.8087], ["C", "2a", 0.1331, 0.4749, 0.5885], ["C", "2a", 0.1714, 0.9262, 0.0131], ["C", "2a", 0.1819, 0.3872, 0.7023], ["C", "2a", 0.2267, 0.8455, 0.9324], ["C", "2a", 0.2325, 0.486, 0.1973], ["C", "2a", 0.3151, 0.3438, 0.1591], ["C", "2a", 0.4103, 0.1573, 0.7369], ["C", "2a", 0.4697, 0.0326, 0.8195], ["C", "2a", 0.4836, 0.3638, 0.2133], ["H", "2a", 0.0186, 0.5406, 0.9665], ["H", "2a", 0.0573, 0.0682, 0.5639], ["H", "2a", 0.0869, 0.3365, 0.3295], ["H", "2a", 0.1244, 0.2535, 0.8409], ["H", "2a", 0.1442, 0.8025, 0.2729], ["H", "2a", 0.1761, 0.7548, 0.7444], ["H", "2a", 0.2127, 0.5251, 0.5526], ["H", "2a", 0.2343, 0.9583, 0.4751], ["H", "2a", 0.2448, 0.9511, 0.1092], ["H", "2a", 0.2478, 0.6078, 0.1564], ["H", "2a", 0.2789, 0.5019, 0.2993], ["H", "2a", 0.2783, 0.3386, 0.0573], ["H", "2a", 0.2888, 0.2188, 0.189], ["H", "2a", 0.3421, 0.8087, 0.9662], ["H", "2a", 0.3895, 0.1483, 0.6379], ["H", "2a", 0.471, 0.7614, 0.8266], ["H", "2a", 0.4907, 0.0513, 0.918], ["O", "2a", 0.401, 0.351, 0.9177], ["O", "2a", 0.4505, 0.4839, 0.7411], ["N", "2a", 0.4474, 0.1569, 0.4559], ["N", "2a", 0.4509, 0.8456, 0.6486], ["N", "2a", 0.4913, 0.2452, 0.3995], ["S", "2a", 0.3734, 0.3573, 0.7854]], "relaxed_in": "r²SCAN+rVV10", "starting_structure": "a measured one from the Crystallography Open Database"}, "ground_state": {"method": "r²SCAN+rVV10", "program": "our DFT code", "energy_above_hull_meV_per_atom": 281, "magnetic_order": "none"}, "notes_on_the_results": {"notes": ["The basins leave out 4% of the cell, where the density is under 0.001 electrons per bohr³."]}, "run_times": {"this_property": ["Our DFT code, r²SCAN+rVV10 single point with Bader charges (80 atoms, 60 k-points): 1.8 min on 16 vCPUs (Intel Xeon)."]}}